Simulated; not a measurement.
{"material": "amorphous SiO₂/largely crystalline HfO₂ with an oxide layer of 75% Ca and 25% Mg", "family": "dipole layers between amorphous silica and largely crystalline hafnia", "design": {"dopant": "Ca", "codopant": "Mg", "share": 25}, "added_cations_1e14_per_cm2": {"Ca": 5.44, "Mg": 1.81}, "method": "Learned potentials made this structure. NEP89 quenched the two films, and PET-MAD relaxed them, and then, with every mass set to 25 u, melted the middle of the stack at 5000 K, held it at 3200 K for 4.5 ps, cooled it to 1400 K in 9 ps and then to 100 K, and relaxed it. r²SCAN at 500 eV (PAW, Γ point, dipole correction) then relaxed it for up to 12 steps, towards 0.12 eV/Å. Atoms tagged 0 stayed where the potentials put them, and those tagged 2 moved as one body. The undoped stacks' and crystalline oxides' values were calculated beforehand in the DFT code, with the same PAW files. A threshold shift is the vacuum step of a blank, which is the same stack with a layer of HfO₂, less this stack's.", "check_against_measurements": "This method missed its check: for six elements, differences between mean shifts were 0.32 V off, where 0.25 was allowed and predicting no change gives 0.44. That supports a large change's direction, and not its size. The other quantities are unchecked. No measured shift was compared for Ca.", "limits": "There is no silicon channel, gate metal or fixed charge, and the layer was put at the interface by hand. The potentials have no explicit long-range electrostatics. PET-MAD's energies favour large dipoles more than r²SCAN's do, so it probably exaggerates differences between layers. The slab's free faces can set its gap. The melt's height is fixed by an assumed volume for each oxide, which the added thickness mostly repeats.", "note": "This is one small glass. Its step scatters from glass to glass by 0.6 to 1.2 V, depending on the layer, so only the mean of many is a prediction. A state's shares are as the DFT code divides it among the atoms, and another division would give other shares.", "zero_of_the_shifts": "The blank only adds HfO₂ to HfO₂, which should shift nothing, yet its vacuum step lies 0.26 ± 0.05 V from that of the stack with no layer, for an unknown cause. So the zero of these shifts is unsure by about that much, and those from the blank were mostly more negative than the measured ones.", "threshold_shift_of_all_cells_V": {"mean": -0.756, "standard_error": 0.079, "cells": 127, "mean_from_the_stack_with_no_layer": -0.495}, "r2SCAN": {"vacuum_step_hafnia_less_silica_eV": -0.397, "slab_gap_eV": 3.8, "highest_filled_state_shares": {"Si": 0.04, "O": 0.94, "Hf": 0.0, "Mg": 0.0, "Ca": 0.01}, "lowest_empty_state_shares": {"Si": 0.12, "O": 0.63, "Hf": 0.12, "Mg": 0.04, "Ca": 0.09}, "threshold_shift_V": -1.007, "largest_force_left_eV_per_angstrom": 0.738, "dopants": {"Ca": {"effective_coordination_number": 5.25, "oxygen_bond_angstrom": 2.375, "share_of_its_oxygens_on_Si": 0.56, "share_of_its_oxygens_on_Hf": 0.48}, "Mg": {"effective_coordination_number": 3.79, "oxygen_bond_angstrom": 1.984, "share_of_its_oxygens_on_Si": 0.62, "share_of_its_oxygens_on_Hf": 0.25}}, "Si_O_Si_bridges": 41, "oxygens_on_one_Si": 13, "O_O_bonds": 0}, "structure_from_the_learned_potentials": {"cell_angstrom": [10.5, 10.5, 28.0], "elements": "Si O Si O O Si Si O Si O O O O Si O Si O O O O Si O Si O O Si Si Si O O O O Si O O Si O O O Si O O O Si O Si O O O O O O O Si Si O O O O O O O Si Si Si O Si O O Si O O O Hf O O O Hf Hf O Hf O O O O O O O O O O Hf O O O Hf O O O Hf O O O O O Hf O O O Hf O Hf O Hf Hf O Hf O O O O O Hf Hf O Hf Hf O O O Hf O Hf Hf O O Hf O O O Hf O Hf Hf Mg O Ca Ca Ca Ca O O O O O Mg Ca O Ca O", "tags": "0000110001101111111110100001111010101101010011010100110011100000000011001221112122121221222111111121221122212212212212111222111122122112212221111111111111111111", "positions_angstrom": [[4.75, 7.036, 8.477], [2.42, 5.132, 5.732], [0.911, 1.338, 5.996], [9.968, 1.146, 5.227], [3.848, 9.625, 11.156], [7.524, 5.815, 9.138], [4.015, 5.354, 6.109], [6.361, 6.863, 8.687], [9.177, 10.267, 5.66], [6.373, 10.003, 11.778], [4.462, 1.306, 12.467], [8.077, 5.046, 7.83], [1.542, 2.972, 12.686], [4.856, 10.282, 12.309], [8.706, 6.499, 10.049], [1.195, 8.826, 12.706], [3.495, 3.98, 11.083], [10.246, 8.565, 9.522], [4.998, 1.342, 9.779], [2.222, 8.752, 9.254], [2.013, 2.357, 8.445], [4.184, 5.686, 7.718], [3.08, 8.324, 10.556], [8.884, 2.545, 7.942], [4.571, 6.675, 5.321], [6.017, 2.934, 6.084], [1.333, 4.062, 6.325], [7.462, 0.532, 11.015], [2.145, 7.831, 11.802], [8.201, 6.048, 12.728], [4.715, 9.392, 13.669], [9.097, 10.41, 7.3], [0.46, 4.238, 12.665], [2.568, 8.235, 5.34], [3.152, 1.442, 8.003], [8.727, 3.839, 6.969], [0.793, 9.992, 11.58], [7.338, 0.823, 9.406], [7.56, 3.459, 5.88], [3.451, 9.446, 14.738], [10.188, 4.301, 6.332], [9.868, 4.436, 11.429], [1.618, 2.688, 5.49], [0.97, 7.788, 8.693], [1.222, 6.295, 9.097], [10.103, 9.839, 10.472], [4.386, 8.223, 7.417], [7.578, 1.85, 11.928], [6.209, 0.022, 7.336], [10.094, 0.738, 9.661], [0.701, 8.116, 7.158], [10.209, 9.089, 5.14], [1.468, 2.686, 9.89], [2.88, 4.091, 12.58], [6.171, 10.5, 5.706], [0.667, 1.459, 7.596], [3.375, 8.071, 15.557], [7.22, 4.743, 10.438], [4.138, 7.216, 9.975], [5.818, 1.536, 5.245], [7.659, 10.104, 5.13], [1.819, 3.884, 7.846], [4.148, 8.184, 5.794], [5.887, 1.155, 8.446], [1.2, 8.951, 5.854], [4.926, 4.071, 5.692], [9.696, 1.158, 8.186], [5.078, 9.391, 5.205], [10.382, 8.31, 13.473], [8.553, 5.426, 11.299], [1.77, 10.483, 5.866], [5.759, 2.565, 7.655], [9.405, 4.208, 18.955], [4.318, 2.431, 22.445], [0.318, 9.435, 20.857], [6.523, 2.646, 17.087], [4.256, 7.825, 18.559], [5.598, 9.453, 18.77], [6.984, 7.681, 21.343], [1.433, 2.498, 17.262], [4.321, 5.93, 22.444], [3.175, 0.682, 22.867], [9.528, 0.586, 18.785], [5.617, 7.68, 22.815], [1.419, 4.204, 19.266], [0.32, 5.933, 20.857], [5.569, 9.434, 20.859], [9.255, 5.755, 16.8], [0.365, 4.181, 22.812], [8.094, 2.431, 21.054], [8.097, 5.932, 21.052], [2.701, 4.175, 17.743], [6.705, 9.234, 17.148], [1.46, 5.859, 17.233], [4.187, 4.174, 19.126], [5.358, 5.931, 18.72], [8.098, 7.53, 15.184], [1.684, 9.43, 17.23], [8.425, 4.181, 22.865], [0.044, 5.907, 18.729], [5.566, 2.432, 20.858], [3.177, 7.682, 22.866], [9.212, 2.576, 17.007], [1.48, 7.634, 19.155], [0.315, 2.43, 20.854], [9.57, 2.43, 22.442], [3.174, 4.182, 22.87], [1.515, 0.686, 19.17], [5.616, 4.18, 22.814], [9.573, 9.43, 22.445], [9.507, 9.125, 16.958], [9.569, 5.93, 22.442], [0.368, 0.682, 22.814], [8.734, 5.682, 14.761], [1.733, 4.182, 21.341], [2.847, 9.432, 21.055], [2.677, 0.854, 17.381], [5.569, 5.931, 20.857], [8.747, 0.167, 14.635], [9.408, 7.573, 18.853], [6.711, 4.152, 19.181], [8.427, 0.683, 22.869], [4.32, 9.432, 22.444], [6.983, 0.681, 21.344], [6.728, 7.649, 19.208], [0.158, 9.4, 18.679], [7.968, 4.099, 17.469], [10.087, 4.282, 14.007], [2.844, 2.432, 21.056], [2.847, 5.93, 21.055], [5.366, 2.408, 18.703], [5.617, 0.683, 22.816], [1.733, 0.681, 21.34], [2.699, 7.506, 17.351], [3.921, 2.648, 17.108], [8.095, 9.432, 21.061], [1.735, 7.681, 21.341], [3.989, 5.675, 17.092], [8.426, 7.679, 22.869], [0.367, 7.683, 22.813], [6.982, 4.181, 21.341], [7.512, 4.232, 15.143], [7.999, 7.66, 17.315], [10.459, 2.362, 18.681], [1.922, 4.714, 9.902], [4.251, 0.518, 18.554], [5.599, 2.997, 11.258], [8.055, 0.607, 17.049], [7.934, 8.893, 13.356], [2.826, 1.265, 10.917], [2.069, 9.606, 13.83], [3.501, 0.25, 15.655], [1.688, 5.302, 12.433], [6.719, 5.901, 17.249], [8.691, 9.914, 11.268], [10.112, 9.387, 15.164], [5.182, 4.033, 15.566], [6.672, 0.718, 19.202], [8.614, 2.26, 14.059], [3.95, 4.121, 13.731]]}, "structure_after_r2SCAN": {"cell_angstrom": [10.5, 10.5, 28.0], "elements": "Si O Si O O Si Si O Si O O O O Si O Si O O O O Si O Si O O Si Si Si O O O O Si O O Si O O O Si O O O Si O Si O O O O O O O Si Si O O O O O O O Si Si Si O Si O O Si O O O Hf O O O Hf Hf O Hf O O O O O O O O O O Hf O O O Hf O O O Hf O O O O O Hf O O O Hf O Hf O Hf Hf O Hf O O O O O Hf Hf O Hf Hf O O O Hf O Hf Hf O O Hf O O O Hf O Hf Hf Mg O Ca Ca Ca Ca O O O O O Mg Ca O Ca O", "tags": "0000110001101111111110100001111010101101010011010100110011100000000011001221112122121221222111111121221122212212212212111222111122122112212221111111111111111111", "positions_angstrom": [[4.75, 7.036, 8.477], [2.42, 5.132, 5.732], [0.911, 1.338, 5.996], [9.968, 1.146, 5.227], [3.77, 9.608, 11.13], [7.512, 5.809, 9.111], [4.015, 5.354, 6.109], [6.361, 6.863, 8.687], [9.177, 10.267, 5.66], [6.317, 9.899, 11.708], [4.431, 1.17, 12.542], [8.077, 5.046, 7.83], [1.57, 2.982, 12.516], [4.821, 10.153, 12.286], [8.738, 6.467, 9.971], [1.169, 8.725, 12.665], [3.4, 4.295, 10.941], [10.232, 8.555, 9.504], [4.914, 1.331, 9.73], [2.21, 8.763, 9.218], [2.21, 2.281, 8.32], [4.184, 5.686, 7.718], [3.051, 8.299, 10.514], [8.884, 2.545, 7.942], [4.571, 6.675, 5.321], [6.017, 2.934, 6.084], [1.333, 4.062, 6.325], [7.387, 0.477, 11.008], [2.088, 7.757, 11.713], [8.27, 5.96, 12.571], [4.702, 9.118, 13.557], [9.097, 10.41, 7.3], [0.4, 4.161, 12.623], [2.568, 8.235, 5.34], [3.267, 1.512, 7.536], [8.727, 3.839, 6.969], [0.716, 9.933, 11.584], [7.302, 0.816, 9.406], [7.56, 3.459, 5.88], [3.405, 8.989, 14.57], [10.188, 4.301, 6.332], [9.959, 4.38, 11.266], [1.618, 2.688, 5.49], [0.97, 7.788, 8.693], [1.215, 6.295, 9.083], [10.041, 9.82, 10.444], [4.386, 8.223, 7.417], [7.463, 1.78, 11.931], [6.209, 0.022, 7.336], [10.079, 0.746, 9.676], [0.701, 8.116, 7.158], [10.209, 9.089, 5.14], [1.76, 2.489, 9.812], [2.819, 4.245, 12.436], [6.171, 10.5, 5.706], [0.667, 1.459, 7.596], [2.995, 7.524, 15.023], [7.241, 4.691, 10.364], [4.14, 7.226, 9.962], [5.818, 1.536, 5.245], [7.659, 10.104, 5.13], [1.819, 3.884, 7.846], [4.148, 8.184, 5.794], [5.887, 1.155, 8.446], [1.2, 8.951, 5.854], [4.926, 4.071, 5.692], [9.696, 1.158, 8.186], [5.078, 9.391, 5.205], [10.395, 8.189, 13.454], [8.615, 5.336, 11.156], [1.77, 10.483, 5.866], [5.759, 2.565, 7.655], [8.989, 3.712, 18.582], [3.877, 1.934, 22.01], [-0.124, 8.937, 20.422], [6.127, 2.192, 16.697], [3.77, 7.36, 18.075], [5.059, 9.018, 18.328], [6.542, 7.183, 20.908], [1.002, 1.959, 16.811], [3.879, 5.432, 22.009], [2.733, 0.184, 22.432], [9.093, 0.133, 18.364], [5.176, 7.182, 22.38], [0.997, 3.703, 18.805], [-0.122, 5.436, 20.422], [5.127, 8.936, 20.424], [8.828, 5.355, 16.56], [-0.076, 3.683, 22.377], [7.652, 1.933, 20.619], [7.655, 5.434, 20.617], [2.262, 3.666, 17.28], [6.235, 8.776, 16.767], [1.004, 5.362, 16.757], [3.742, 3.704, 18.663], [4.884, 5.477, 18.313], [7.578, 7.066, 14.908], [1.091, 9.054, 16.624], [7.983, 3.684, 22.43], [-0.382, 5.45, 18.318], [5.124, 1.935, 20.423], [2.735, 7.184, 22.431], [8.803, 2.14, 16.562], [1.052, 7.18, 18.638], [-0.127, 1.932, 20.419], [9.128, 1.932, 22.006], [2.732, 3.684, 22.435], [1.075, 0.156, 18.747], [5.174, 3.683, 22.379], [9.131, 8.933, 22.01], [8.988, 8.624, 16.627], [9.128, 5.432, 22.007], [-0.074, 0.185, 22.379], [8.429, 5.338, 14.548], [1.292, 3.684, 20.906], [2.405, 8.935, 20.62], [2.277, 0.346, 17.072], [5.127, 5.433, 20.422], [8.639, -0.173, 14.476], [8.959, 7.106, 18.553], [6.269, 3.674, 18.785], [7.985, 0.186, 22.434], [3.879, 8.934, 22.009], [6.542, 0.184, 20.908], [6.23, 7.168, 18.778], [-0.323, 8.908, 18.281], [7.555, 3.64, 17.136], [9.919, 3.991, 13.871], [2.402, 1.935, 20.621], [2.406, 5.433, 20.62], [4.931, 1.928, 18.298], [5.175, 0.185, 22.381], [1.291, 0.183, 20.905], [2.265, 6.979, 16.825], [3.49, 2.113, 16.704], [7.654, 8.934, 20.626], [1.293, 7.184, 20.906], [3.517, 5.223, 16.667], [7.984, 7.181, 22.434], [-0.074, 7.185, 22.378], [6.541, 3.684, 20.906], [7.242, 3.848, 14.8], [7.516, 7.223, 17.002], [10.041, 1.89, 18.254], [1.909, 4.648, 9.698], [3.739, 0.132, 18.396], [5.439, 2.946, 11.287], [7.571, 0.137, 16.677], [7.897, 8.601, 13.233], [2.493, 1.123, 11.351], [2.138, 9.587, 13.668], [3.589, -0.601, 15.849], [1.56, 5.329, 12.682], [6.234, 5.372, 16.842], [8.627, 9.865, 11.216], [10.108, 9.213, 15.165], [4.976, 3.77, 15.316], [6.221, 0.23, 18.746], [8.538, 1.968, 14.091], [4.012, 4.038, 13.435]]}, "run_times": ["melt and quench of 2 cells with the learned potential PET-MAD, 64 runs (160 atoms): 1,933 to 5,438 s each on 4 vCPUs (AMD EPYC, Intel Xeon).", "r²SCAN relaxation, 127 runs (160 atoms): 93 to 488 s each on 16 vCPUs (AMD EPYC, Intel Xeon).", "HSE06 single point, 4 runs (160 atoms): 426 to 916 s each on 16 vCPUs (AMD EPYC, Intel Xeon)."]}